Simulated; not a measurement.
{"reaction": "[FeCl₅(H₂O)]²⁻ + Cl⁻ ⇌ [FeCl₆]³⁻ + H₂O", "what": "Binding of Cl⁻, to give Fe(III) with 6 × chloride, at a net charge of −3", "ligand": {"name": "chloride", "as_a_neutral_molecule": "HCl", "SMILES_without_its_movable_protons,_and_with_its_donors_numbered": "[Cl-:1]"}, "about": "An equilibrium in water at 25 °C and infinite dilution, of the sort that decides what wet etches, cleans and polishes dissolve and keep in solution. A complex here has one central atom, and is given in its lowest form found, with whatever number of bound waters that has. Ions and ligands are crossed to fill series, so many of these species would really precipitate, polymerise or react further, or form too slowly to be seen, and none of that is considered.", "series": ["Binding of Cl⁻, to give M(III) with 6 × chloride, at a net charge of −3", "Binding of L, with a charge of −1, to give Fe(III) with 6 × L, at a net charge of −3", "Binding of Cl⁻, to give Fe(III) with n × chloride, at a net charge of +3 − n"], "method": {"solvent": "There are two models of the water, both inside a continuum. The fuller one gives each solute 12 explicit outer waters, beyond any that are bound to its centre. The other has no outer waters. The continuum has no hydrogen bonds, and hydrates small or highly charged ions too weakly, so without outer waters a reaction that neutralises charge is often too favourable by many powers of ten.", "structures": "The learned potential OrbMol-v2, with a cheap continuum and corrections from DFT, searched the number of bound waters, the donors, the protons' places, the shape and the conformation. The lowest forms were then relaxed in B3LYP-D4 by PySCF, in C-PCM water with SMD's radii, with def2-SVP on H to F, def2-TZVP on heavier atoms (less the main groups' f functions), and diffuse functions on N, chalcogens and halogens. They were ranked by their free energy in ωB97M-V, the main method, less 8 kJ/mol for each bound water, which is our estimate of its gain from outer waters. The lowest was given outer waters, as were any close second and any likely form with one or two more bound waters, which may last only among outer ones. The lowest of those was then taken, by that method and the potential's vibrations, or by DFT's own where those were in doubt. It's used in every method. The model with no outer waters uses the form from which that cluster was begun, which needn't be its own lowest. Except under its clusters, a species is described below as it is with no outer waters.", "outer_waters": "The learned potential searched about 250 arrangements of the outer waters on that form, and B3LYP-D4 relaxed the whole of the likeliest cluster in which the solute keeps its protons and ligands. Its vibrations are from one-sided differences of DFT's forces, less the potential's estimate of their anharmonic error. A solute X has the chemical potential of X(H₂O)₁₂, less that of (H₂O)₁₂ at a twelfth of the liquid's concentration. One minimum so stands for the liquid's many arrangements. Bound waters may come off as it relaxes, which leaves more than 12 outer ones, and those further ones are subtracted at water's own chemical potential. The solute's conformation isn't searched again among the waters, so it may keep an inner hydrogen bond that they would really open. A free ligand, or an ion with only water's ligands, usually has the mean of two or three independent searches. Any CCSD(T) value with outer waters is ωB97M-V's, plus what CCSD(T) changes in the reaction without them, in which each proton is for this counted as H₃O⁺ less H₂O. There is none if a species has another form among the waters.", "free_energies": "All methods share the terms for nuclear motion: a rigid rotor with B3LYP-D4's unscaled harmonic vibrations, from differences of its forces, with Grimme's free-rotor entropy for modes under about 100 cm⁻¹. Small imaginary wavenumbers, which waters' nearly free turns often give, count as real. The terms include the spin's multiplicity and the symmetry number, which for a complex and its clusters is that of its donors on the nearest ideal polyhedron, halved if it's chiral and its ligand isn't. A linear complex has the whole molecule's, if that is larger. Other forms, conformers and orbital degeneracy aren't counted. Solutes are at 1 mol/L, and water is the pure liquid.", "stand_ins": "So it searched again, with a closed-shell element standing in for the centre, for the forms and outer waters of [FeCl₅(H₂O)]²⁻, and for the forms and outer waters of [FeCl₆]³⁻. DFT relaxed both results with the real element, and the second was taken if it was clearly lower or a new form.", "energies": "Final energies are single points by PySCF, in the def2-TZVPD basis with density fitting, in SMD's continuum of water at 25 °C, with SMD18's radii for Br and I and at least 2 Å for each metal. Elements past Kr have def2's scalar-relativistic core potentials, and there is no other relativity, no spin–orbit coupling and no counterpoise correction. The second continuum is C-PCM, with 1.2 times the van der Waals radii (1.32 Å for H, and at least 2.4 Å for metals) and no surface tensions. The values in a vacuum are on the same structures. There most ions with two or more negative charges don't bind their last electrons, which only the basis holds in. Open shells are unrestricted. Several fillings of the centre's open shell were tried where its levels lie close.", "water": "With outer waters, a water molecule's chemical potential is the step from (H₂O)₁₂ to (H₂O)₁₃, by the means of about 16 searches of each. Without them, it's that of one molecule in the continuum, at 55.34 mol/L.", "properties": "Charges, spins and Wiberg's bond orders are of ωB97M-V's orbitals in SMD, in intrinsic atomic orbitals that are built on the free atoms' Hartree–Fock orbitals. The frontier levels are that calculation's too, where the lowest empty one is often a diffuse state, and the dipole is about the centre of mass.", "tests": "Of 464 species that were searched again with twice the starts, 13 came out over 14 kJ/mol lower with outer waters, which is 2.5 powers of ten in a constant, and 13 as much higher. The largest fall was 25 kJ/mol. Of 925 searches of outer waters on ions that had several, 1 ended over 25 kJ/mol above their middle one, or the lower of two. Such a stray is left out, but wouldn't be noticed in a complex with a ligand, which nearly always has only one. In 189 reactions with no outer waters, ωB97M-V/def2-QZVPPD was 2.9 kJ/mol from the main method on average (4.2% of their free energies' mean size). In 189 reactions with no outer waters, ωB97M-V by Psi4 was 0.9 kJ/mol from the main method on average (1.3% of their free energies' mean size).", "runs": "The runs below include those on rival forms, whose warnings needn't apply to the forms that are used."}, "results": [{"model": "with 12 outer waters", "equation": "[FeCl₅(H₂O)]²⁻ + Cl⁻ ⇌ [FeCl₆]³⁻ + H₂O", "known_error": "Against 553 binding constants that were measured, or follow from measured constants, ωB97M-V's values with 12 outer waters were 2.5 powers of ten off on average (50% of their mean size), with a mean error of +1.8. The other methods' average misses were: PBE0-D3(BJ) 3.3, r²SCAN-D4 2.9, CCSD(T) 2.5 (on 131). Between like-charged cases that differ only in the ion or the ligand, the 2741 changes were off by 67% of their measured mean size, and 92% of the 1754 of a power of ten or more had the right sign. Within one oxidation state, the 2708 changes were off by 67% of their measured mean size, and 92% of the 1736 of a power of ten or more had the right sign. The check of ωB97M-V, whose marks were 2 powers of ten, 50% and 85%, was missed. For the 270 with a ligand that we class, like this one, as binding by one donor, the mean error was +0.3, with a standard deviation of 1.9. For the 19 with this ion, the mean error was +2.4, with a standard deviation of 4.2. For the 39 with this ligand, the mean error was −1.0, with a standard deviation of 2.0. Too few have this case's charges to give an error for those.", "scatter": "Independent searches of one solute's outer waters scatter by about 6 kJ/mol, which here is a standard deviation of about 1.5 in the value.", "log₁₀ K of binding": {"ωB97M-V": -6.0, "PBE0-D3(BJ)": -5.2, "r²SCAN-D4": -6.5}, "agreement": "The 3 methods agree in sign, and span 1.3, or 22% of ωB97M-V's value. They share the structures and the model of the water, whose errors aren't in that spread."}, {"model": "with no outer waters", "equation": "[FeCl₅(H₂O)]²⁻ + Cl⁻ ⇌ [FeCl₆]³⁻ + H₂O", "known_error": "Against 553 binding constants that were measured, or follow from measured constants, ωB97M-V's values with no outer waters were 9.3 powers of ten off on average (185% of their mean size), with a mean error of +9.3. The other methods' average misses were: PBE0-D3(BJ) 10.0, r²SCAN-D4 10.1, LC-ωPBE-D3(BJ) 10.4, CCSD(T) 9.1 (on 188). Between like-charged cases that differ only in the ion or the ligand, the 2741 changes were off by 121% of their measured mean size, and 93% of the 1754 of a power of ten or more had the right sign. Within one oxidation state, the 2708 changes were off by 120% of their measured mean size, and 93% of the 1736 of a power of ten or more had the right sign. The check of ωB97M-V, whose marks were 2 powers of ten, 50% and 85%, was missed. For the 270 with a ligand that we class, like this one, as binding by one donor, the mean error was +6.9, with a standard deviation of 5.1. For the 19 with this ion, the mean error was +18.2, with a standard deviation of 9.7. For the 39 with this ligand, the mean error was +8.3, with a standard deviation of 4.2. Too few have this case's charges to give an error for those.", "log₁₀ K of binding": {"ωB97M-V": -4.5, "PBE0-D3(BJ)": -4.8, "r²SCAN-D4": -5.3, "LC-ωPBE-D3(BJ)": -4.9}, "agreement": "The 4 methods agree in sign, and span 0.8, or 18% of ωB97M-V's value. They share the structures and the model of the water, whose errors aren't in that spread.", "in_another_continuum": {"ωB97M-V in C-PCM": -2.6}}], "free_energy's_parts_kJ_per_mol": {"ωB97M-V energy in a vacuum": 570.7, "ωB97M-V SMD solvation": -544.7, "B3LYP-D4 nuclear motion, with spin and symmetry": -0.4, "total with no outer waters": 25.6, "ωB97M-V change to the model with outer waters": 8.7, "total with 12 outer waters": 34.4}, "species": [{"species": "[FeCl₅(H₂O)]²⁻", "spin": "sextet", "spins_tried": ["sextet"], "ωB97M-V_⟨S²⟩": 8.759, "coordination_number": 6, "shape": "octahedral", "opposite_each_other": ["Cl and Cl", "Cl and Cl", "Cl and H₂O"], "bonds_to_the_centre": [{"donor": "Cl", "B3LYP-D4_lengths_Å": [2.325, 2.395, 2.397, 2.456, 2.458], "ωB97M-V_bond_orders": [0.47, 0.39, 0.39, 0.33, 0.33]}, {"donor": "H₂O", "B3LYP-D4_lengths_Å": [2.32], "ωB97M-V_bond_orders": [0.12]}], "ωB97M-V_charges_e": {"Fe": 1.65, "Cl, on average": -0.74, "H₂O": 0.03}, "ωB97M-V_spin_on_the_centre": 4.2, "most_positive_proton": {"on": "O", "ωB97M-V_charge_e": 0.407, "B3LYP-D4_bond_length_Å": 0.974}, "ωB97M-V_levels_eV": {"highest filled": -8.943, "lowest empty": -0.834}, "ωB97M-V_dipole_D": 4.84, "ωB97M-V_SMD_solvation_energy_kJ_per_mol": -701.3, "B3LYP-D4_zero_point_energy_kJ_per_mol": 76.5, "symmetry_number": 4, "searched": {"relaxations by the learned potential": 704, "constitutions ranked by DFT": 11, "forms that DFT began to relax": 13}, "other_forms": [{"form": "[FeCl₅]²⁻", "spin": "sextet", "shape": "trigonal bipyramidal", "donors": {"Cl": 5}, "free_energy_above_it_with_no_outer_waters_kJ_per_mol": {"ωB97M-V": -12.2, "PBE0-D3(BJ)": -18.3, "r²SCAN-D4": -15.6, "LC-ωPBE-D3(BJ)": -19.8}}], "forms_compared_with_outer_waters": {"about": "Each is from its own search, and as DFT left it. Their free energies are by ωB97M-V and the learned potential's vibrations, and are unsure by about 10 kJ/mol. ", "forms": [{"form": "[FeCl₅(H₂O)]²⁻", "spin": "sextet", "shape": "octahedral", "donors": {"Cl": 5, "H₂O": 1}, "free_energy_kJ_per_mol": 0}, {"form": "[FeCl₅]²⁻", "spin": "sextet", "shape": "trigonal bipyramidal", "donors": {"Cl": 5}, "free_energy_kJ_per_mol": 11}]}, "its_clusters_with_outer_waters": [{"hydrogen_bonds_given_to_the_outer_waters": 2, "hydrogen_bonds_taken_from_them": 8, "ωB97M-V_charge_on_them_e": -0.28, "B3LYP-D4_bonds_to_the_centre_Å": {"Cl": [2.347, 2.391, 2.395, 2.459, 2.536], "H₂O": [2.122]}, "ωB97M-V_chemical_potential_less_that_with_no_outer_waters_kJ_per_mol": -16.2}]}, {"species": "Cl⁻", "spin": "singlet", "ωB97M-V_most_negative_donor's_charge_e": -1.0, "ωB97M-V_levels_eV": {"highest filled": -8.9, "lowest empty": 2.17}, "ωB97M-V_dipole_D": 0.0, "ωB97M-V_SMD_solvation_energy_kJ_per_mol": -269.7, "B3LYP-D4_zero_point_energy_kJ_per_mol": 0.0, "symmetry_number": 1, "its_clusters_with_outer_waters": [{"hydrogen_bonds_given_to_the_outer_waters": 0, "hydrogen_bonds_taken_from_them": 4, "ωB97M-V_charge_on_them_e": -0.25, "ωB97M-V_chemical_potential_less_that_with_no_outer_waters_kJ_per_mol": -32.2}, {"hydrogen_bonds_given_to_the_outer_waters": 0, "hydrogen_bonds_taken_from_them": 4, "ωB97M-V_charge_on_them_e": -0.27, "ωB97M-V_chemical_potential_less_that_with_no_outer_waters_kJ_per_mol": -30.5}, {"hydrogen_bonds_given_to_the_outer_waters": 0, "hydrogen_bonds_taken_from_them": 4, "ωB97M-V_charge_on_them_e": -0.26, "ωB97M-V_chemical_potential_less_that_with_no_outer_waters_kJ_per_mol": -31.9}]}, {"species": "[FeCl₆]³⁻", "spin": "sextet", "spins_tried": ["sextet"], "ωB97M-V_⟨S²⟩": 8.758, "coordination_number": 6, "shape": "octahedral", "bonds_to_the_centre": [{"donor": "Cl", "B3LYP-D4_lengths_Å": [2.458, 2.459, 2.461, 2.461, 2.461, 2.461], "ωB97M-V_bond_orders": [0.33, 0.33, 0.33, 0.33, 0.33, 0.33]}], "ωB97M-V_charges_e": {"Fe": 1.65, "Cl, on average": -0.77}, "ωB97M-V_spin_on_the_centre": 4.21, "ωB97M-V_levels_eV": {"highest filled": -8.646, "lowest empty": -0.406}, "ωB97M-V_dipole_D": 0.01, "ωB97M-V_SMD_solvation_energy_kJ_per_mol": -1484.9, "B3LYP-D4_zero_point_energy_kJ_per_mol": 13.7, "B3LYP-D4_symmetric_stretch_of_the_bonds_to_the_centre_cm⁻¹": 243, "symmetry_number": 24, "searched": {"relaxations by the learned potential": 704, "constitutions ranked by DFT": 4, "forms that DFT began to relax": 4}, "B3LYP-D4_harmonic_wavenumbers_cm⁻¹": "84 89 91 136 138 140 142 142 155 157 161 202 202 206 243", "B3LYP-D4_atoms_Å": "Fe 0.000 0.000 0.000; Cl -1.748 1.119 -1.323; Cl 1.749 -1.117 1.322; Cl -1.007 0.876 2.067; Cl 1.008 -0.876 -2.067; Cl -1.405 -2.010 0.161; Cl 1.406 2.010 -0.161", "its_clusters_with_outer_waters": [{"hydrogen_bonds_given_to_the_outer_waters": 0, "hydrogen_bonds_taken_from_them": 12, "ωB97M-V_charge_on_them_e": -0.61, "B3LYP-D4_bonds_to_the_centre_Å": {"Cl": [2.338, 2.433, 2.449, 2.449, 2.487, 2.535]}, "ωB97M-V_chemical_potential_less_that_with_no_outer_waters_kJ_per_mol": -48.1}], "the_first_cluster's_B3LYP-D4_atoms_Å": "Fe 0.000 0.000 0.000; Cl -1.474 1.973 0.351; Cl 1.520 -1.887 -0.214; Cl -0.669 -0.685 2.254; Cl 0.703 0.885 -2.172; Cl -1.756 -1.195 -0.977; Cl 1.934 1.316 0.977; O 1.630 -0.754 4.470; H 0.841 -0.788 3.891; H 2.356 -0.960 3.838; O -0.994 4.986 -0.566; H -1.222 4.058 -0.348; H -0.453 5.272 0.213; O 1.162 7.795 2.979; H 0.958 6.962 2.486; H 0.538 8.447 2.626; O -2.221 2.039 -2.855; H -2.421 2.103 -1.905; H -1.332 1.630 -2.841; O 2.654 4.318 0.152; H 2.541 3.392 0.448; H 2.205 4.318 -0.727; O -3.312 6.489 -0.652; H -2.488 5.948 -0.599; H -3.603 6.580 0.268; O 3.428 -1.141 2.332; H 2.943 -1.727 1.720; H 3.189 -0.260 1.977; O 1.715 2.043 4.057; H 1.661 1.119 4.391; H 1.898 1.904 3.104; O -0.522 3.417 3.089; H 0.188 2.901 3.535; H -0.793 2.862 2.330; O 0.615 5.471 1.619; H 1.404 5.082 1.166; H 0.259 4.750 2.196; O 1.136 4.114 -2.166; H 1.002 3.144 -2.153; H 0.340 4.473 -1.710; O -0.334 -3.807 1.584; H 0.287 -3.483 0.904; H -0.641 -2.964 1.972"}], "run_times": ["a search by a learned potential (OrbMol-v2, with a cheap continuum), with single points by B3LYP-D4 in C-PCM water in PySCF, 3 runs (3 to 9 atoms): 18 to 178 s each on 8 vCPUs (AMD EPYC).", "relaxation of the likeliest forms by B3LYP-D4 in C-PCM water, in PySCF, 5 runs (6 to 9 atoms): 74 to 294 s each on 8 vCPUs (AMD EPYC).", "a search by a learned potential (OrbMol-v2, with a cheap continuum), with single points and forces by B3LYP-D4 in C-PCM water in PySCF, 2 runs (7 to 9 atoms): 60 to 89 s each on 8 vCPUs (AMD EPYC).", "a search by a learned potential (OrbMol-v2, with a cheap continuum and a closed-shell stand-in for the centre), with single points by B3LYP-D4 in C-PCM water in PySCF, 2 runs (6 to 7 atoms): 71 to 79 s each on 8 vCPUs (AMD EPYC).", "a search by a learned potential (OrbMol-v2, with a cheap continuum and a closed-shell stand-in for the centre), with single points and forces by B3LYP-D4 in C-PCM water in PySCF, 2 runs (7 to 12 atoms): 80 to 106 s each on 8 vCPUs (AMD EPYC).", "relaxation of the likeliest forms by B3LYP-D4 in C-PCM water, in PySCF (3 atoms): 17 s on 4 vCPUs (AMD EPYC).", "vibrations by B3LYP-D4 in C-PCM water, in PySCF, 2 runs (3 to 6 atoms): 5 to 317 s each on 4 vCPUs (AMD EPYC, Intel Xeon).", "def2-TZVPD single points in PySCF, in four functionals in SMD water, and in ωB97M-V also in C-PCM and a vacuum, 7 runs (1 to 9 atoms): 9 to 479 s each on 4 vCPUs (AMD EPYC, Intel Xeon).", "vibrations by B3LYP-D4 in C-PCM water, in PySCF, 2 runs (7 to 9 atoms): 111 to 130 s each on 16 vCPUs (AMD EPYC).", "a search of outer waters by a learned potential (OrbMol-v2, with a cheap continuum), 6 runs (37 to 45 atoms): 370 to 818 s each on 32 vCPUs (AMD EPYC, Intel Xeon).", "relaxation with outer waters by B3LYP-D4 in C-PCM water, in PySCF, 9 runs (37 to 45 atoms): 310 to 2,026 s each on 16 vCPUs (AMD EPYC, Intel Xeon).", "a search of outer waters by a learned potential (OrbMol-v2, with a cheap continuum), with a closed-shell stand-in for the centre, 3 runs (42 to 45 atoms): 702 to 1,246 s each on 32 vCPUs (AMD EPYC).", "def2-TZVPD single points in PySCF, in three functionals in SMD water, 3 runs (42 to 45 atoms): 1,160 to 1,997 s each on 16 vCPUs (AMD EPYC, Intel Xeon).", "vibrations with outer waters by B3LYP-D4 in C-PCM water, in PySCF, 9 runs (37 to 45 atoms): 642 to 1,984 s each on 32 vCPUs (AMD EPYC, Intel Xeon).", "single point by B3LYP-D4 in C-PCM water, in PySCF (1 atoms): 11 s on 4 vCPUs (AMD EPYC).", "def2-TZVPD single points in PySCF, in three functionals in SMD water, 3 runs (37 atoms): 535 to 639 s each on 8 vCPUs (AMD EPYC, Intel Xeon)."]}